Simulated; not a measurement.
{"formula": "Sr2ZnO3", "space_group": "Immm", "property": "elastic stiffness", "method": {"name": "r²SCAN, from the stresses under strains of about 1% with the atoms relaxed, at 0 K", "program": "dft", "known_error": "In our tests of r²SCAN on semiconductors and insulators without moments, the bulk modulus was typically 6% from the measured one (167 crystals), and the shear modulus 4%, mostly too high (57)."}, "notes": ["The constants are the independent ones, in Voigt's notation, with x along a and y in the plane of a and b.", "The first three moduli are a polycrystal's, as Hill's means of Reuss's and Voigt's bounds, and they give the sound speeds and the Debye temperature. The hydrostatic bulk modulus is a single crystal's, in the limit of zero pressure. The minimum conductivity is Cahill's estimate of what vibrations alone would carry in the same solid fully disordered, at high temperature, and isn't the crystal's.", "An elastically stable crystal can still have unstable vibrations.", "The remaining notes are on the crystal's structure and ground state.", "The gap of an oxide of Zn, Cd, In or tetravalent Sn in r²SCAN is often half the real one."], "caution": "The crystal's structure or ground state is in some doubt; see the notes after the results.", "structure": {"cell": {"a": 3.478, "b": 3.977, "c": 12.941}, "sites": [["Sr", "4i", 0, 0, 0.3501], ["Zn", "2a", 0, 0, 0], ["O", "2d", 0.5, 0, 0.5], ["O", "4i", 0, 0, 0.1571]], "relaxed_in": "r²SCAN", "starting_structure": "a calculated one from the Open Quantum Materials Database"}, "values": {"bulk_modulus_GPa": 103, "shear_modulus_GPa": 51.9, "young_modulus_GPa": 133, "poisson_ratio": 0.28, "elastically_stable": true, "elastic_constants_GPa": {"C11": 155, "C12": 48.6, "C13": 42.1, "C22": 177, "C23": 118, "C33": 203, "C44": 88.0, "C55": 37.2, "C66": 44.1}, "density_g_per_cm3": 5.35, "hydrostatic_bulk_modulus_GPa": 99.7, "bulk_modulus_bounds_GPa": [99.7, 106], "shear_modulus_bounds_GPa": [48.2, 55.6], "universal_anisotropy_index": 0.83, "bulk_over_shear_modulus": 1.98, "young_moduli_along_x_y_z_GPa": [140, 105, 124], "linear_compressibilities_along_x_y_z_per_TPa": [4.98, 2.75, 2.3], "longitudinal_sound_speed_km_per_s": 5.67, "transverse_sound_speed_km_per_s": 3.11, "mean_sound_speed_km_per_s": 3.47, "debye_temperature_K": 420, "minimum_lattice_thermal_conductivity_W_per_m_K": 1.1}, "ground_state": {"method": "r²SCAN", "program": "dft", "energy_above_hull_meV_per_atom": 90, "magnetic_order": "none"}, "notes_on_the_results": {"notes": ["The remaining notes are on the crystal's structure and ground state.", "Another structure of this formula, one built by analogy with a form of Sr₂ZnS₃, in space group Pnma, lies 85 meV per atom below the crystal."]}, "run_times": {"this_property": ["r²SCAN relaxation in a fixed cell for the elastic constants, 6 runs (6 atoms, 240 k-points, 4 steps): 15 to 17 s each on 4 vCPUs (AMD EPYC), summing to 95 s."]}}